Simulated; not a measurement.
{"formula": "Tl2VBr4F2", "space_group": "I4/mmm", "property": "effective masses", "method": {"name": "r²SCAN+U+rVV10 without spin–orbit coupling or phonons, as the bare bands' conductivity masses, averaged over each edge's carriers at 300 K", "program": "The DFT code and BoltzTraP2 26.3.1"}, "notes": ["A carrier's mass is the harmonic mean over directions.", "The distance to the next band is the least at one k-point, among the states within 0.1 eV of the edge.", "Spin–orbit coupling on its heavy atoms can change the masses markedly.", "The moments are held in their order, which a real crystal may have lost at 300 K. Another order, even of nearly the same energy, can halve or double a heavy mass.", "Values are capped at 50 mₑ. A heavier mass is only rough, and the interpolation's noise can make it far too light.", "These masses can depend strongly on the U, and with the same U two codes differed by a quarter in one of our tests. Real carriers in such a crystal may hop as small polarons, which are left out.", "The remaining notes are on the crystal's structure and ground state.", "In our tests on five chlorides and bromides, the gap in r²SCAN with a U was up to 1.5 eV too narrow. We have tested no fluoride, whose gap may be several eV too narrow.", "r²SCAN+U+rVV10 can choose the wrong magnetic order, or give one to a crystal that really has none.", "A U can give moments to a compound with one d electron that really has none, as it does the metal SrVO₃, and VO₂, whose ions really pair."], "caution": "Some of these results are doubtful; see the notes after them.", "structure": {"cell": {"a": 7.404, "c": 8.545}, "sites": [["Tl", "4d", 0, 0.5, 0.25], ["V", "2a", 0, 0, 0], ["Br", "8h", 0.2416, 0.2416, 0], ["F", "4e", 0, 0, 0.206]], "relaxed_in": "r²SCAN+U+rVV10 (U = 1 eV on V)", "starting_structure": "a calculated one, made by putting other elements into a structure from the Materials Project or the Crystallography Open Database and relaxing it with the learned potential PET-OMat"}, "values": {"electron_mass_mₑ": "over 50", "electron_masses_by_direction_mₑ": {"in the ab plane": "over 50", "along c": "over 50"}, "electron_density_of_states_mass_mₑ": 24, "effective_density_of_conduction_states_at_300_K_per_cm3": 3e+21, "distance_to_the_next_conduction_band_of_its_spin_eV": 0.0, "hole_mass_mₑ": 0.77, "hole_masses_by_direction_mₑ": {"in the ab plane": 1.2, "along c": 0.45}, "hole_density_of_states_mass_mₑ": 0.81, "effective_density_of_valence_states_at_300_K_per_cm3": 1.8e+19, "distance_to_the_next_valence_band_of_its_spin_eV": 0.09}, "ground_state": {"method": "r²SCAN+U+rVV10", "program": "dft", "energy_above_hull_meV_per_atom": 51, "magnetic_order": "antiferromagnetic"}, "notes_on_the_results": {"notes": ["Electrons: 57 mₑ in the ab plane and 84 along c, with a harmonic mean of 64. Their density-of-states mass, with all bands and valleys, is 24.1 mₑ. Two bands of one spin meet at the edge, to within 5 meV.", "The gap of these bands, 1.05 eV, is well under HSE06's, 1.97, but HSE06 can overstate the gaps of such compounds, so either may be the nearer.", "The magnetic cell is twice as large as the crystal's primitive cell. That folds the bands, so the next band can be the same one, brought from another wavevector.", "The remaining notes are on the crystal's structure and ground state.", "The crystal's relaxation began in space group Fmmm with 9 atoms in the primitive cell, and ended within 0.03 Å of the higher symmetry of space group I4/mmm."], "on_the_method": {"known_error": "We have no test on magnets or on bands as narrow as its electrons', whose masses depend strongly on the functional and the U, and whose real carriers often hop as small polarons."}}, "run_times": {"this_property": ["r²SCAN+U+rVV10 single point with band energies, 6 runs (18 atoms, 96 k-points, spin-polarised): from 10 s (bands at 34 k-points) to 1.9 min (bands at 320 k-points) on 16 vCPUs, summing to 5.8 min.", "BoltzTraP2, band interpolation and Boltzmann transport (18 atoms, 12 bands, 292 irreducible k-points): 5 s on 4 vCPUs (AMD EPYC).", "Together these used 92 vCPU-minutes."]}}